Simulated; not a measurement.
{"formula": "Sr2FeTaO6", "space_group": "Fm-3m", "property": "magnetic ground state among collinear orders", "method": {"name": "r²SCAN+U (U = 2.5 eV on Fe)", "program": "our DFT code", "known_error": "On oxides and halides with a U in our tests, it told rightly whether a magnet has a net moment or is an antiferromagnet in 158 of 184, missed measured ordered moments by 0.3 μB on average, and gave an order to 10 of 11 that really have none. Its competing phases and elements may have used any of our builds. Put on one zero, their energies agreed within 0.13 meV per atom in nine of ten, but about one magnetic run in fifty ended in another state."}, "notes": ["The moments are spins alone, and a site's is that within a sphere whose radius is about 0.4 of its atom's shortest bond.", "The values with spin–orbit coupling rest on a further run, with no atom moved and the spins started along c. All the others leave it out.", "In our tests on oxides, the gap in r²SCAN with a U missed measured ones by 0.5 eV on average, and was about as often too wide as too narrow."], "caution": "Some of these results are doubtful; see the notes after them.", "values": {"magnetic_order": "antiferromagnetic", "kind_of_order_is_decided_in_this_method": true, "net_moment_μB_per_formula_unit": 0.0, "site_moments_μB": {"Fe": [4.02, -4.02], "O": [0.09, -0.09]}, "with_spin_orbit": {"sizes_of_spin_moments_μB": {"Fe": 4.02}}, "without_it_on_the_same_k_points": {"sizes_of_spin_moments_μB": {"Fe": 4.02}}, "list_of_orders": [{"order": "the ground state's order (spins opposed in half of the Fe–Fe pairs at 5.63 Å)", "energy_meV_per_magnetic_atom": -25}, {"order": "spins opposed in 2/3 of the Fe–Fe pairs at 5.63 Å", "energy_meV_per_magnetic_atom": -6.0}, {"order": "parallel spins", "energy_meV_per_magnetic_atom": 0}, {"order": "no moments", "energy_meV_per_magnetic_atom": 2551}]}, "structure": {"cell": {"a": 7.959}, "sites": [["Sr", "8c", 0.25, 0.25, 0.25], ["Fe", "4a", 0, 0, 0], ["Ta", "4b", 0.5, 0.5, 0.5], ["O", "24e", 0.252, 0, 0]], "relaxed_in": "r²SCAN+U (U = 2.5 eV on Fe)", "starting_structure": "a calculated one from the Materials Project"}, "ground_state": {"method": "r²SCAN+U", "program": "our DFT code", "energy_above_hull_meV_per_atom": 7}, "repeats": [{"of": "relaxation and ground state", "report": ["VASP relaxed Sr₂FeTaO₆ again in r²SCAN+U, from our DFT code's structure but with its own starting spins, with VASP's own PAW files. Our DFT code's values are in brackets.", "It has space group Fm-3m, with a = 7.957 Å (7.959 Å), and no atom shifted by more than 0.002 Å within the cell.", "Formation energy: −3.019 eV per atom (−3.015).", "Volume: 12.59 Å³ per atom (12.60).", "Gap: 2.78 eV (2.70).", "Net moment: 0.00 μB per formula unit (0.00).", "Largest site moment: 4.05 μB (4.02).", "VASP's U acts within its atomic spheres, on other orbitals than our DFT code's, so the codes differ more than they would without a U. VASP's fitted energies for Fe and O were matched to our DFT code's results, so the formation energies agree partly by construction.", "Magnetism: antiferromagnetic, with no net moment. Spins are opposed in half of the Fe–Fe pairs at 5.63 Å and in all at 7.96 Å. The spins form alternating (111) layers, 4.6 Å apart. The moments within atomic spheres, whose radii are about 0.4 of each atom's shortest bond and so grow with it, are Fe ±4.05, O ±0.08 μB.", "This is the lowest state found from four collinear starts. On the structure relaxed from parallel spins, rougher runs with fewer k-points give the states these energies in meV per Fe, by the share of Fe–Fe pairs that are opposed: this order (half at 5.63 Å), −22; 2/3 at 5.63 Å, −4.8; parallel, 0; no moments, +2806. With the full k-points, and relaxed only where that promised a gain, this state lies 23 meV per Fe below parallel spins. Relaxing this order promised next to no gain, so its structure is the one to which the parallel start relaxed. In the list, the state at +2806 is a metal."], "run_times": {"this_calculation": ["VASP, r²SCAN+U single point, 6 runs: from 84 s (10 atoms, 4×4×4 k-mesh, light settings) to 13 min (20 atoms, 32 k-points, spin-polarised, light settings) on 4 vCPUs, summing to 32 min.", "VASP, r²SCAN+U single point (20 atoms, 108 k-points, spin-polarised): 5.8 min on 16 vCPUs (Intel Xeon).", "The learned potential PET-OMat, finite-difference Hessian to precondition DFT's relaxation (10 atoms): 10 s on 4 vCPUs (AMD EPYC).", "VASP, r²SCAN+U relaxation (10 atoms, 4×4×4 k-mesh, spin-polarised, 3 steps): 8.5 min on 16 vCPUs (AMD EPYC).", "VASP, r²SCAN+U single point with band energies (20 atoms, 108 k-points, bands at 55 k-points, spin-polarised): 17 min on 16 vCPUs (Intel Xeon).", "Together these used 10 vCPU-hours."]}}], "notes_on_the_results": {"notes": ["By their coarse meshes of k-points, the list's energies can be several meV off.", "The crystal lies 7 meV per atom above another structure of this formula, one from the Materials Project in space group P2_1/c.", "Spins are opposed in half of the Fe–Fe pairs at 5.63 Å and in all at 7.96 Å. The spins form alternating (111) layers, 4.6 Å apart.", "This is the lowest state found from four collinear starts. The list's distances and energies, per Fe, are from rougher runs with fewer k-points, on the structure relaxed from parallel spins. With the full k-points, and relaxed only where that promised a gain, this state lies 25 meV per Fe below parallel spins. Relaxing this order promised next to no gain, so its structure is the one to which the parallel start relaxed. In the list, the state at +2551 is a metal."]}}